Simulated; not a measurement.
{"formula": "BaCuTe2Se4", "space_group": "I-42m", "property": "electric field gradients and quadrupole couplings", "method": {"name": "r²SCAN+rVV10", "program": "dft", "known_error": "In our tests on 74 crystals, 83 quadrupole couplings of various elements lay typically 10% from the measured ones, and within 25% four times in five, though small ones can be far off."}, "notes": ["The gradients are for atoms at rest. Vzz is the tensor's principal value of largest size. A coupling is the size of eQVzz/h, for the isotope's tabulated quadrupole moment Q (Stone, IAEA, INDC(NDS)-0833, 2021).", "Spin–orbit coupling is left out, which can move the gradients at and beside Te. In our tests it moved some heavy elements' by next to nothing, and Bi's in Bi₂Se₃ by over half."], "caution": "Some of these results are doubtful; see the notes after them.", "structure": {"cell": {"a": 7.4, "c": 7.96}, "sites": [["Ba", "2a", 0, 0, 0], ["Cu", "2b", 0, 0, 0.5], ["Te", "4d", 0, 0.5, 0.25], ["Se", "8i", 0.1973, 0.1973, 0.3441]], "relaxed_in": "r²SCAN+rVV10", "starting_structure": "a calculated one from the Alexandria database"}, "values": {"sites": {"Ba": {"Vzz_1e21_V_per_m2": -2.5, "asymmetry": 0.0, "isotope": "137Ba", "quadrupole_coupling_size_MHz": 14.2, "highest_NQR_line_MHz": 7.12}, "Cu": {"Vzz_1e21_V_per_m2": -1.03, "asymmetry": 0.0, "Vzz_axis": "along c", "isotope": "63Cu", "quadrupole_coupling_size_MHz": 5.46, "highest_NQR_line_MHz": 2.73}, "Te": {"Vzz_1e21_V_per_m2": -66.1, "asymmetry": 0.0}, "Se": {"Vzz_1e21_V_per_m2": 38.7, "asymmetry": 0.44}}}, "ground_state": {"method": "r²SCAN+rVV10", "program": "dft", "energy_above_hull_meV_per_atom": 50, "magnetic_order": "none"}, "notes_on_the_results": {"notes": ["At Cu, a coarser mesh of k-points changes the gradient by 21%.", "By Löwdin's projections, Cu's d orbitals hold 9.74 electrons, and dxy + dx²−y² − (dxz + dyz)/2 − dz² is −0.07, with z along the axis of Vzz. These counts move charge from anions to cations, so they compare only between sites with like neighbours, and to about 0.03 electron. A positive imbalance makes Vzz more positive, but uneven p orbitals, which aren't counted, often outweigh it.", "At Ba, Te and Se, a coarser mesh of k-points may change the gradient by up to a quarter, or by 0.04 × 10²¹ V/m² where it is small."]}, "run_times": {"this_property": ["r²SCAN+rVV10 single point with electric field gradients, 2 runs (8 atoms): 17 s (1,944 k-points) and 18 s (864 k-points) on 16 vCPUs (AMD EPYC).", "r²SCAN+rVV10 single point (8 atoms, 384 k-points): 31 s on 4 vCPUs (AMD EPYC).", "Together these used 11 vCPU-minutes."]}}